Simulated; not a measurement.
{"formula": "Ba2ZnSb2", "space_group": "Ibam", "property": "surface energy and band edges", "of": {"face": "(1 3 0)", "termination": "Ba, with Sb at 0.67 Å and BaSb at 2.31 Å beneath it as cut"}, "method": {"name": "r²SCAN+rVV10 on a slab, with HSE06 for the band edges that are marked so", "program": "dft", "known_error": "In our tests on ten faces, ionisation energies were on average 0.4 eV off in HSE06 and 0.8 in r²SCAN, and up to 1.1 and 1.7 too low (MgO), and seven faces' affinities 0.3 and 0.4 eV off on average, and up to 0.9 and 1.2; the surface energy is untested."}, "notes": ["The cut isn't flat, but goes round some atoms.", "The cut breaks 11.1 Ba–Sb (3.58 to 3.61 Å) bonds per nm², for the two new faces together.", "The slab is bare and stoichiometric. A learned potential (PET-OMat) chose its cut and starting positions, from which r²SCAN+rVV10 relaxed it, with its middle held. A reconstruction may have been missed.", "The remaining notes are on the crystal's structure and ground state.", "Without spin–orbit coupling, a narrow gap in r²SCAN+rVV10 of a compound of Sb, Te, Hg or Tl can be too wide as well as too narrow.", "With spin–orbit coupling a gap in r²SCAN+rVV10 is usually too narrow, so it needn't be nearer the real one than the gap without."], "values": {"surface_energy_J_per_m2": 0.57, "ionisation_energy_eV": 2.8, "electron_affinity_eV": 2.24, "ionisation_energy_hse06_eV": 2.89, "electron_affinity_hse06_eV": 2.09, "gap_at_face_eV": 0.56, "tensile_surface_stress_averaged_over_directions_N_per_m": 0.3, "outer_atoms_move_out_from_slab_middle_A": {"Ba": -0.17}}, "structure": {"cell": {"a": 7.197, "b": 14.161, "c": 6.966}, "sites": [["Ba", "8j", 0.2038, 0.3632, 0], ["Zn", "4a", 0, 0, 0.25], ["Sb", "8j", 0.2054, 0.1104, 0]], "relaxed_in": "r²SCAN+rVV10", "starting_structure": "a measured one from the Crystallography Open Database", "slab": {"atoms": 50, "thickness_A": 19.7, "surface_cell": {"a": 6.97, "b": 13.37, "gamma": 74.9}}}, "ground_state": {"method": "r²SCAN+rVV10", "program": "dft", "energy_above_hull_meV_per_atom": 0, "magnetic_order": "none"}, "notes_on_the_results": {"notes": ["The values leave out spin–orbit coupling, which takes the crystal's gap from 0.56 to 0.36 eV, and can move both band edges."]}, "run_times": {"this_property": ["The learned potential PET-OMat, first guess at the structure, which DFT may not use (10 atoms): 9 s on 4 vCPUs (AMD EPYC).", "The learned potential PET-OMat, screening and relaxations of candidate slabs, 3 runs (at most 128 atoms): from 21 s (1 face) to 2.9 min (14 faces) on 16 vCPUs, summing to 3.8 min.", "r²SCAN+rVV10 relaxation in a fixed cell (20 atoms, 16 k-points, cell with vacuum, 5 steps): 46 s on 4 vCPUs (AMD EPYC).", "r²SCAN+rVV10 relaxation in a fixed cell, 5 runs (cell with vacuum): from 23 s (20 atoms, 16 k-points, 4 steps) to 83 s (50 atoms, 8 k-points, 4 steps) on 16 vCPUs (AMD EPYC), summing to 3.3 min.", "r²SCAN+rVV10 single point, 6 runs: from 15 s (10 atoms, 100 k-points) to 33 s (20 atoms, 9 k-points, cell with vacuum) on 4 vCPUs, summing to 2.6 min.", "r²SCAN+rVV10 single point, 6 runs (cell with vacuum): from 14 s (20 atoms, 25 k-points) to 47 s (50 atoms, 15 k-points) on 16 vCPUs (AMD EPYC), summing to 2.2 min.", "r²SCAN+rVV10 single point with band energies, 3 runs (cell with vacuum): from 34 s (30 atoms, 20 k-points, bands at 16 k-points) to 99 s (50 atoms, 15 k-points, bands at 15 k-points) on 16 vCPUs (AMD EPYC), summing to 2.8 min.", "r²SCAN+rVV10 single point with band energies (10 atoms, 48 k-points, bands at 1 k-point): 14 s on 4 vCPUs (AMD EPYC).", "HSE06 single point with band energies (10 atoms, 48 k-points, bands at 2 k-points): 34 s on 16 vCPUs (AMD EPYC).", "HSE06 single point, 3 runs (9 k-points, cell with vacuum): from 5.5 min (20 atoms) to 2.5 h (30 atoms) on 16 vCPUs (AMD EPYC), summing to 2.8 h.", "Together these used 48 vCPU-hours.", "These runs were for 3 cuts of its faces together."]}}